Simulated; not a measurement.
{"formula": "CsTaV2O8", "space_group": "P2_1/m", "property": "orbital make-up of the electronic states", "method": {"name": "r²SCAN, with Löwdin's projections of the states", "program": "our DFT code", "known_error": "In our tests on 61 crystals, our DFT code and VASP agreed within 0.05 eV on a centre and 1 point on a share nine times in ten, but another choice of orbitals often changes a share by 10 to 60% of itself, and typically moves a centre by 0.1 eV, or by 0.3 for an early metal's d and 0.7 for a metal's p."}, "notes": ["Our DFT code projects the states on free atoms' orbitals, made orthogonal by Löwdin's method, and our own script averages over energy, so counts and shares are approximate.", "A shell's centre is the mean energy of the middle 80% of its filled states, over all its element's atoms, and its marks are the means around their 10% and 90% points. Its count includes its share of the bonds, so a formally empty shell has one too.", "What a shell has below the lowest energy that is counted, as in the 2s bands of N, O and F, is left out, so its count can be short.", "Energies are from the valence-band top, and states are counted down to −12 eV, or −17 for Cs 5p. A shell may have gaps between its marks, so its centre is a mean and needn't be a level. Weight in a distant band can pull a mark far out, and the centre too.", "The shares of the highest filled and the lowest empty state are means over any states that are degenerate with them. Those within 0.3 eV can differ, since a flatter band nearby can outweigh that state.", "The rest of the states lies in shells that aren't named, such as most elements' outer s, or in no orbital, as between the atoms. Most metals' empty p shells aren't projected on, so their neighbours' counts and shares take in part of that weight.", "The empty d shell of Cs isn't projected on, so the other atoms' shares take in part of that weight.", "These states are calculated without spin–orbit coupling, which would split Cs 5p and Ta 5d.", "The remaining notes are on the crystal's structure and ground state.", "In a chromate or an alkali metal's vanadate, the gap in r²SCAN can be too wide, as four were by 15 to 23% in our tests."], "values": {"filled_shells": {"Cs 5p": {"electrons_per_atom": 6.0, "centre_eV": -5.66, "lower_mark_eV": -5.8, "upper_mark_eV": -4.8}, "Ta 5d": {"electrons_per_atom": 2.3, "centre_eV": -3.59, "lower_mark_eV": -4.9, "upper_mark_eV": -1.7}, "V 3d": {"electrons_per_atom": 2.9, "centre_eV": -2.93, "lower_mark_eV": -4.5, "upper_mark_eV": -1.6}, "O 2p": {"electrons_per_atom": 4.8, "centre_eV": -2.02, "lower_mark_eV": -4.2, "upper_mark_eV": -0.4}}, "shares_within_0.3_eV_of_the_valence_band_top_percent": {"O 2p": 98, "the rest": 1}, "shares_within_0.3_eV_of_the_conduction_band_bottom_percent": {"V 3d": 62, "Ta 5d": 20, "O 2p": 16, "the rest": 3}, "shares_of_the_highest_filled_state_percent": {"O 2p": 99, "the rest": 1}, "shares_of_the_lowest_empty_state_percent": {"V 3d": 66, "Ta 5d": 16, "O 2p": 15, "the rest": 3}}, "structure": {"cell": {"a": 9.092, "b": 5.637, "c": 16.68, "beta": 105.85}, "sites": [["Cs", "2e", 0.0072, 0.25, 0.1092], ["Cs", "2e", 0.4666, 0.25, 0.3813], ["Ta", "2e", 0.5759, 0.25, 0.153], ["Ta", "2e", 0.9095, 0.25, 0.3487], ["V", "2e", 0.2084, 0.25, 0.5406], ["V", "2e", 0.292, 0.25, 0.9453], ["V", "2e", 0.6594, 0.25, 0.8387], ["V", "2e", 0.8921, 0.25, 0.7057], ["O", "2e", 0.1125, 0.25, 0.4364], ["O", "2e", 0.1185, 0.25, 0.9533], ["O", "2e", 0.3905, 0.25, 0.5494], ["O", "2e", 0.4188, 0.25, 0.0424], ["O", "2e", 0.7304, 0.25, 0.9378], ["O", "2e", 0.7216, 0.25, 0.2608], ["O", "2e", 0.7541, 0.25, 0.6219], ["O", "2e", 0.8168, 0.25, 0.7937], ["O", "4f", -0.0006, 0.0055, 0.2895], ["O", "4f", 0.1639, 0.5039, 0.5894], ["O", "4f", 0.3142, 0.5018, 0.888], ["O", "4f", 0.448, 0.0057, 0.1911]], "relaxed_in": "r²SCAN", "starting_structure": "a calculated one from the Materials Project"}, "ground_state": {"method": "r²SCAN", "program": "our DFT code", "energy_above_hull_meV_per_atom": 5, "magnetic_order": "none"}, "notes_on_the_results": {"notes": ["The highest energy at which Cs 5p holds most of the states is −5.46 eV, and the next band begins 0.45 eV above that.", "The remaining notes are on the crystal's structure and ground state.", "The crystal lies 5 meV per atom above another structure of this formula, one from Alexandria in space group P-3m1."]}, "run_times": {"this_property": ["Our DFT code, r²SCAN single point with density of states (48 atoms, 45 k-points, 280-point k-mesh for the density of states): 3.7 min on 16 vCPUs (AMD EPYC)."]}}